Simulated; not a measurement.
{"formula": "Na2FeInO4", "space_group": "P2/m", "property": "altermagnetism and spin splitting", "method": {"name": "r²SCAN+U (U = 2.5 eV on Fe)", "program": "dft", "known_error": "Its classing of a given order agreed with a second analysis for all 137 antiferromagnets in our tests, so it is as sure as the calculated order and structure."}, "notes": ["The remaining notes are on the crystal's structure and ground state.", "In our tests on oxides, the gap in r²SCAN with a U missed measured ones by 0.5 eV on average, and was about as often too wide as too narrow.", "r²SCAN+U can choose the wrong magnetic order, or give one to a crystal that really has none."], "caution": "The crystal's structure or ground state is in some doubt; see the notes after the results.", "structure": {"cell": {"a": 5.449, "b": 3.137, "c": 5.69, "beta": 108.66}, "sites": [["Na", "1a", 0, 0, 0], ["Na", "1e", 0.5, 0.5, 0], ["Fe", "1f", 0, 0.5, 0.5], ["In", "1g", 0.5, 0, 0.5], ["O", "2m", 0.2227, 0, 0.7061], ["O", "2n", 0.2488, 0.5, 0.2898]], "relaxed_in": "r²SCAN+U (U = 2.5 eV on Fe)", "starting_structure": "a calculated one from the Alexandria database"}, "values": {"is_altermagnet": false, "largest_spin_moment_within_a_sphere_μB": 4.04}, "ground_state": {"method": "r²SCAN+U", "program": "dft", "energy_above_hull_meV_per_atom": 26, "magnetic_order": "antiferromagnetic"}, "notes_on_the_results": {"notes": ["In the calculated order, spins are parallel out to 3.14 Å, and opposed in all of the Fe–Fe pairs at 5.45 Å and in all at 5.69 Å. The real crystal's pattern can be another.", "It isn't an altermagnet, since a translation takes one spin's atoms to the other's, which makes the two spins' bands the same at every k-point. None of the orders that were searched is one.", "The remaining notes are on the crystal's structure and ground state.", "In rougher runs, whose k-points may differ, another magnetic order lies only 3.0 meV per Fe above the one that is given, and has a gap in r²SCAN+U that is about 0.4 eV wider."]}}